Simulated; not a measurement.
{"material": "Ru on GaAs(001)", "family": "semiconductors under one contact", "design": {"semiconductor": "GaAs", "face": "(001)", "contact": "Ru"}, "name": "Ru on GaAs(001)", "semiconductor": "GaAs", "semiconductor_face": "(001)", "contact": "Ru", "contact_structure": "hcp", "contact_space_group": "P6_3/mmc", "spin": "none, so any magnetic order is left out", "terminating_element": null, "segregated_element": null, "method": "Periodic cells of alternating semiconductor and contact, each with two interfaces and its own orientation of the contact, which takes the strain. The learned potential PET-MAD chose each cell's endings and arrangement. Our DFT code then relaxed all but the semiconductor's middle in r²SCAN (PAW, 480 eV). A barrier joins r²SCAN's Fermi level to the bulk's HSE06 band edges through the electrostatic potential in that middle, with spin–orbit coupling in the valence edge. It and the interface energy are means of the cell's two interfaces. The interface energy is against the bulk semiconductor and the strained contact, whose strain energy is the learned potential's, at the chemical potentials given, and against the pure element for any added atoms. A relaxation has settled once its forces are under 0.12 eV/Å and the next step promises under 0.03 eV, or once they are under 0.35 eV/Å and two steps have gained under 0.03 eV.", "check_against_measurements": {"summary": "The calculated electron barriers were compared with 84 published values, for cleanly laid metals and a few silicides on 16 semiconductors, and their difference between two semiconductors under one contact was 0.42 eV off (root mean square), or 0.38 eV without two partly finished cases. Diamond, SiC, GaN and ZnO were then set aside, as their barriers had been 0.6 to 1.2 eV off in separate checks of changing the contact, and on the other eleven it was 0.30 eV off, against 0.58 eV for predicting none, with barriers that were 0.16 eV too low on average, and nearly 0.4 eV on ZnS, ZnTe and CdTe. The difference between two contacts on one III–V crystal was worse than predicting none, and so was that between two nitrides or other such compounds on Si or Ge. On Ge, counting a later comparison, six of the seven contacts that were calculated under 0.35 eV measure 0.49 to 0.60. The ordered alloys, InAs, GaSb, AlSb, AlP, BP, BAs, BeTe, CdSe, the polar faces of CdS, compound contacts on any of these but Si and Ge, hole barriers, interface energies and the effect of changing the face are unchecked.", "properties": {"electron barrier": {"bar": "missed, with an error in a change of 0.42 eV, against a bar of 0.40 and 1.50 for predicting no change, once two partly finished cases are counted", "least_change_taken_as_resolved": "0.45 eV"}}, "failed": {"a barrier's change between two contacts on one III–V crystal": "an error in a change of 0.22 eV, against a bar of 0.40 and 0.17 for predicting no change", "a barrier's change between two nitrides or other such compounds on Si or Ge": "an error in a change of 0.36 eV, against a bar of 0.40 and 0.26 for predicting no change"}}, "notes": ["arsenic's chemical potential is against its layers as r²SCAN relaxed them, which lie much further apart than in grey arsenic", "every interface is clean and at 0 K; the search lets the outer 3 to 4 Å of each crystal mix, which for a reactive metal can take up most or all of the contact, as that may be only 11 Å thick", "the search is short and can miss the lowest arrangement, and the barriers have no image lowering or band bending", "the k-mesh is shifted to leave out the zone's centre, so states at a band's very edge aren't sampled; a negative barrier means that the Fermi level lies in the band, and its size is rough", "VASP supplied the band edges' small steps from the k-mesh to the true extrema, and the spin–orbit shift"], "caution": "Some of these results are doubtful; see the notes after them.", "electron_barrier_eV": 0.67, "hole_barrier_eV": 0.55, "hse06_band_gap_eV": 1.23, "interface_energy_J_per_m2": 1.46, "values_are": "means over the cells", "cells_without_a_result": 0, "barrier_standard_error_eV": 0.13, "barrier_standard_error_is": "from the difference between a cell's two interfaces", "chemical_potentials_against_the_elements_eV": {"Ga": -0.45, "As": -0.45, "Ru": 0.0}, "cells": [{"contact_face": "(0001)", "contact_strains_percent": [2.8, -1.1], "area_angstrom2": 96.5, "formula": "As47Ga45Ru106", "electron_barrier_eV": 0.62, "hole_barrier_eV": 0.61, "interface_energy_J_per_m2": 1.5, "rough_electron_barriers_at_the_semiconductors_upper_and_lower_faces_from_the_field_in_its_middle_eV": [0.72, 0.51], "depth_of_the_deepest_atom_whose_bonding_differs_from_the_bulks_angstrom": 4.4, "k_mesh": [4, 2, 1], "largest_force_eV_per_angstrom": 0.117, "relaxation_settled": true, "thickest_mixed_layer_angstrom": 0.4, "contact_atoms": 106, "contact_atoms_over_3.6_angstrom_from_the_semiconductors": 75, "structure_from_the_learned_potential": {"lattice_angstrom": [[-8.019, 0.0, 0.0], [-4.01, -12.029, 0.0], [2.918, 0.333, 36.481]], "species": ["Ru", "Ru", "Ru", "Ru", "Ru", "Ru", "Ru", "Ru", "Ru", "Ru", "Ru", "Ru", "Ru", "Ru", "Ru", "Ru", "Ru", "Ru", "Ru", "Ru", "Ru", "Ru", "Ru", "Ru", "Ru", "Ru", "Ru", "Ru", "Ru", "Ru", "As", "As", "As", "As", "As", "As", "Ga", "As", "Ga", "Ga", "Ru", "Ga", "Ga", "Ga", "Ga", "Ga", "Ga", "As", "As", "As", "As", "As", "As", "Ga", "Ga", "Ga", "Ga", "Ga", "Ga", "As", "As", "As", "As", "As", "As", "Ga", "Ga", "Ga", "Ga", "Ga", "Ga", "As", "As", "As", "As", "As", "As", "Ga", "Ga", "Ga", "Ga", "Ga", "Ga", "As", "As", "As", "As", "As", "As", "Ga", "Ga", "Ga", "Ga", "Ga", "Ga", "As", "As", "As", "As", "As", "As", "Ga", "Ga", "Ga", "Ga", "Ga", "Ga", "As", "As", "As", "As", "As", "As", "Ga", "Ga", "Ga", "Ga", "Ga", "As", "Ga", "As", "As", "As", "Ru", "Ru", "Ru", "Ru", "Ru", "Ru", "Ru", "Ru", "Ru", "Ru", "Ru", "Ru", "Ru", "Ru", "Ru", "Ru", "Ru", "Ru", "Ru", "Ru", "Ru", "Ru", "Ru", "Ru", "Ru", "Ru", "Ru", "Ru", "Ru", "Ru", "Ru", "Ru", "Ru", "Ru", "Ru", "Ru", "Ru", "Ru", "Ru", "Ru", "Ru", "Ru", "Ru", "Ru", "Ru", "Ru", "Ru", "Ru", "Ru", "Ru", "Ru", "Ru", "Ru", "Ru", "Ru", "Ru", "Ru", "Ru", "Ru", "Ru", "Ru", "Ru", "Ru", "Ru", "Ru", "Ru", "Ru", "Ru", "Ru", "Ru", "Ru", "Ru", "Ru", "Ru", "Ru"], "cartesian_positions_angstrom": [[-6.296, -2.385, -13.414], [-4.908, -9.588, -13.415], [-6.252, -11.983, -13.407], [-8.939, -11.948, -13.395], [-7.598, -9.576, -13.402], [-6.271, -7.144, -13.409], [-3.6, -7.152, -13.399], [-3.585, -2.39, -13.398], [-7.622, -4.747, -13.386], [-8.956, -7.213, -13.382], [-10.24, -9.589, -13.37], [-2.261, -4.769, -13.371], [-0.928, -2.367, -13.348], [-11.595, -11.986, -13.345], [-4.94, -4.741, -13.346], [-4.944, -1.573, -11.396], [-6.191, -8.734, -11.364], [-7.605, -6.328, -11.337], [-3.579, -8.74, -11.328], [-4.942, -11.15, -11.303], [-7.535, -11.191, -11.297], [-2.314, -1.494, -11.285], [-2.288, -6.366, -11.286], [-4.959, -6.35, -11.288], [-7.598, -1.583, -11.239], [-8.97, -3.97, -11.229], [-3.63, -3.926, -11.191], [-6.284, -3.981, -11.186], [-8.872, -8.783, -11.143], [-10.24, -11.17, -11.136], [-5.038, -2.975, -9.353], [-1.066, -2.306, -9.34], [-7.673, 0.017, -9.322], [-10.385, -9.421, -9.309], [-2.365, -4.888, -9.29], [-6.998, -9.64, -9.284], [-4.862, -7.862, -9.283], [-6.503, -5.554, -9.262], [-4.684, -0.283, -9.264], [-8.853, -7.085, -9.236], [-6.192, -11.952, -8.986], [-7.986, -4.087, -7.433], [-3.907, -4.007, -7.276], [-8.055, -8.044, -7.105], [-3.584, -0.058, -6.958], [-4.672, -12.065, -6.952], [-4.239, -8.04, -6.974], [-7.998, -6.009, -5.7], [-8.017, -2.076, -5.751], [-4.005, -5.985, -5.725], [-3.984, -2.069, -5.677], [-8.044, -10.048, -5.687], [-4.019, -10.054, -5.683], [-6.015, -10.024, -4.253], [-6.015, -6.015, -4.253], [-10.024, -10.024, -4.253], [-10.024, -6.015, -4.253], [-2.005, -2.005, -4.253], [-6.015, -2.005, -4.253], [-6.015, -8.019, -2.835], [-6.015, -4.01, -2.835], [-10.024, -8.019, -2.835], [-2.005, -4.01, -2.835], [-2.005, 0.0, -2.835], [-6.015, 0.0, -2.835], [-4.01, -12.029, -1.418], [-4.01, -8.019, -1.418], [-8.019, -12.029, -1.418], [-8.019, -8.019, -1.418], [-8.019, -4.01, -1.418], [-4.01, -4.01, -1.418], [-4.01, -10.024, 0.0], [-4.01, -6.015, 0.0], [-8.019, -10.024, 0.0], [-8.019, -6.015, 0.0], [-8.019, -2.005, 0.0], [-4.01, -2.005, 0.0], [-6.015, -2.005, 1.418], [-10.024, -10.024, 1.418], [-2.005, -2.005, 1.418], [-6.015, -10.024, 1.418], [-6.015, -6.015, 1.418], [-2.005, -6.015, 1.418], [-10.024, -12.029, 2.835], [-10.024, -8.019, 2.835], [-6.015, -12.029, 2.835], [-6.015, -8.019, 2.835], [-6.015, -4.01, 2.835], [-2.005, -4.01, 2.835], [-4.01, -4.01, 4.253], [-8.019, -12.029, 4.253], [-8.019, -4.01, 4.253], [-4.01, -12.029, 4.253], [-4.01, -8.019, 4.253], [-8.019, -8.019, 4.253], [-3.965, -2.07, 5.633], [-8.066, -9.96, 5.638], [-8.012, -2.006, 5.764], [-4.02, -10.024, 5.767], [-4.051, -6.013, 5.648], [-7.986, -6.016, 5.649], [-2.009, -6.008, 6.962], [-5.925, -2.153, 7.088], [-6.106, -9.882, 7.097], [-2.037, -2.179, 7.179], [-9.998, -9.841, 7.182], [-6.019, -6.012, 7.142], [-5.291, -0.016, 8.213], [-6.733, -12.016, 8.238], [-2.015, -4.233, 8.593], [-10.032, -7.782, 8.6], [-6.044, -7.944, 8.67], [-6.004, -4.082, 8.679], [-4.016, -4.657, 10.133], [-8.028, -7.371, 10.137], [-4.04, -7.434, 10.132], [-8.014, -4.598, 10.132], [-5.966, -0.548, 10.476], [-3.65, -10.074, 10.503], [-6.084, -11.492, 10.523], [-8.425, -1.963, 10.55], [-8.417, -9.956, 10.59], [-3.608, -2.065, 10.634], [-10.046, -10.788, 12.25], [-2.008, -1.242, 12.318], [-4.649, -6.027, 12.33], [-7.404, -6.018, 12.336], [-8.669, -3.614, 12.44], [-3.395, -8.448, 12.447], [-3.367, -3.658, 12.471], [-8.68, -8.416, 12.488], [-6.018, -3.628, 12.506], [-2.012, -5.987, 12.496], [-6.035, -8.407, 12.508], [-7.312, -1.202, 12.554], [-4.71, -10.803, 12.56], [-4.72, -1.204, 12.584], [-7.368, -10.799, 12.594], [-6.024, -6.808, 14.485], [-7.351, -4.458, 14.522], [-3.356, -6.82, 14.522], [-4.695, -4.466, 14.531], [-8.69, -6.804, 14.543], [-10.041, -9.258, 14.559], [-2.003, -4.43, 14.558], [-4.685, -9.221, 14.574], [-0.695, -2.018, 14.587], [-7.366, -9.214, 14.593], [-3.32, -2.026, 14.6], [-11.359, -11.625, 14.607], [-6.023, -2.054, 14.611], [-8.718, -11.625, 14.624], [-6.026, -11.716, 14.632], [-8.706, -8.414, 16.699], [-3.342, -8.415, 16.694], [-10.036, -10.818, 16.723], [-6.021, -8.405, 16.703], [-4.69, -10.833, 16.717], [-7.364, -1.211, 16.716], [-7.357, -10.834, 16.72], [-2.011, -1.228, 16.738], [-8.686, -3.617, 16.696], [-4.681, -1.213, 16.718], [-3.357, -3.621, 16.697], [-2.015, -6.023, 16.697], [-6.023, -3.641, 16.712], [-4.691, -6.027, 16.688], [-7.353, -6.021, 16.691], [-8.696, -6.834, 18.83], [-3.352, -6.833, 18.829], [-10.029, -9.238, 18.84], [-6.024, -6.836, 18.827], [-4.684, -9.238, 18.823], [-11.368, -11.651, 18.839], [-7.357, -9.24, 18.825], [-6.023, -11.649, 18.85], [-8.694, -2.035, 18.848], [-8.693, -11.652, 18.84], [-3.353, -2.033, 18.85], [-2.012, -4.43, 18.818], [-6.022, -2.032, 18.835], [-4.687, -4.438, 18.83], [-7.361, -4.436, 18.829], [-8.679, -8.427, 20.962], [-3.346, -8.421, 20.952], [-10.02, -10.846, 20.954], [-6.019, -8.435, 20.959], [-4.678, -10.828, 20.957], [-7.354, -1.217, 20.962], [-7.363, -10.826, 20.974], [-2.013, -1.21, 20.971], [-8.698, -3.632, 20.966], [-4.697, -1.206, 20.973], [-3.349, -3.63, 20.963], [-2.014, -6.003, 20.952], [-6.03, -3.611, 20.965], [-4.697, -6.022, 20.96], [-7.358, -6.018, 20.961]]}, "structure_relaxed_in_r2scan": {"lattice_angstrom": [[-8.019, 0.0, 0.0], [-4.01, -12.029, 0.0], [2.914, 0.353, 36.457]], "species": ["Ru", "Ru", "Ru", "Ru", "Ru", "Ru", "Ru", "Ru", "Ru", "Ru", "Ru", "Ru", "Ru", "Ru", "Ru", "Ru", "Ru", "Ru", "Ru", "Ru", "Ru", "Ru", "Ru", "Ru", "Ru", "Ru", "Ru", "Ru", "Ru", "Ru", "As", "As", "As", "As", "As", "As", "Ga", "As", "Ga", "Ga", "Ru", "Ga", "Ga", "Ga", "Ga", "Ga", "Ga", "As", "As", "As", "As", "As", "As", "Ga", "Ga", "Ga", "Ga", "Ga", "Ga", "As", "As", "As", "As", "As", "As", "Ga", "Ga", "Ga", "Ga", "Ga", "Ga", "As", "As", "As", "As", "As", "As", "Ga", "Ga", "Ga", "Ga", "Ga", "Ga", "As", "As", "As", "As", "As", "As", "Ga", "Ga", "Ga", "Ga", "Ga", "Ga", "As", "As", "As", "As", "As", "As", "Ga", "Ga", "Ga", "Ga", "Ga", "Ga", "As", "As", "As", "As", "As", "As", "Ga", "Ga", "Ga", "Ga", "Ga", "As", "Ga", "As", "As", "As", "Ru", "Ru", "Ru", "Ru", "Ru", "Ru", "Ru", "Ru", "Ru", "Ru", "Ru", "Ru", "Ru", "Ru", "Ru", "Ru", "Ru", "Ru", "Ru", "Ru", "Ru", "Ru", "Ru", "Ru", "Ru", "Ru", "Ru", "Ru", "Ru", "Ru", "Ru", "Ru", "Ru", "Ru", "Ru", "Ru", "Ru", "Ru", "Ru", "Ru", "Ru", "Ru", "Ru", "Ru", "Ru", "Ru", "Ru", "Ru", "Ru", "Ru", "Ru", "Ru", "Ru", "Ru", "Ru", "Ru", "Ru", "Ru", "Ru", "Ru", "Ru", "Ru", "Ru", "Ru", "Ru", "Ru", "Ru", "Ru", "Ru", "Ru", "Ru", "Ru", "Ru", "Ru", "Ru"], "cartesian_positions_angstrom": [[-6.289, -2.389, -13.425], [-4.905, -9.616, -13.441], [-6.249, -12.01, -13.426], [-8.942, -11.972, -13.4], [-7.596, -9.598, -13.416], [-6.263, -7.163, -13.428], [-3.598, -7.179, -13.412], [-3.584, -2.401, -13.406], [-7.623, -4.76, -13.399], [-8.943, -7.232, -13.389], [-10.241, -9.605, -13.398], [-2.261, -4.786, -13.398], [-0.929, -2.39, -13.372], [-11.597, -12.003, -13.368], [-4.933, -4.778, -13.38], [-4.94, -1.576, -11.413], [-6.192, -8.769, -11.386], [-7.602, -6.338, -11.365], [-3.59, -8.762, -11.368], [-4.933, -11.169, -11.343], [-7.526, -11.2, -11.327], [-2.304, -1.503, -11.324], [-2.276, -6.379, -11.314], [-4.973, -6.37, -11.317], [-7.609, -1.578, -11.252], [-8.97, -3.965, -11.246], [-3.651, -3.928, -11.235], [-6.278, -3.998, -11.24], [-8.887, -8.781, -11.196], [-10.234, -11.169, -11.156], [-5.026, -2.986, -9.39], [-1.048, -2.329, -9.333], [-7.639, -0.032, -9.317], [-10.391, -9.421, -9.349], [-2.364, -4.902, -9.337], [-6.976, -9.668, -9.284], [-4.851, -7.918, -9.318], [-6.495, -5.566, -9.299], [-4.69, -0.28, -9.296], [-8.835, -7.146, -9.244], [-6.206, -11.977, -8.99], [-7.982, -4.009, -7.404], [-3.841, -4.008, -7.275], [-8.164, -7.96, -7.049], [-3.582, -0.028, -6.97], [-4.702, -12.049, -6.957], [-4.194, -8.044, -7.009], [-8.004, -5.944, -5.663], [-8.022, -2.037, -5.712], [-4.011, -5.982, -5.719], [-3.977, -2.056, -5.679], [-8.053, -10.009, -5.687], [-4.022, -10.057, -5.677], [-6.015, -10.024, -4.253], [-6.015, -6.015, -4.253], [-10.024, -10.024, -4.253], [-10.024, -6.015, -4.253], [-2.005, -2.005, -4.253], [-6.015, -2.005, -4.253], [-6.015, -8.019, -2.835], [-6.015, -4.01, -2.835], [-10.024, -8.019, -2.835], [-2.005, -4.01, -2.835], [-2.005, 0.0, -2.835], [-6.015, 0.0, -2.835], [-4.01, -12.029, -1.418], [-4.01, -8.019, -1.418], [-8.019, -12.029, -1.418], [-8.019, -8.019, -1.418], [-8.019, -4.01, -1.418], [-4.01, -4.01, -1.418], [-4.01, -10.024, 0.0], [-4.01, -6.015, 0.0], [-8.019, -10.024, 0.0], [-8.019, -6.015, 0.0], [-8.019, -2.005, 0.0], [-4.01, -2.005, 0.0], [-6.015, -2.005, 1.418], [-10.024, -10.024, 1.418], [-2.005, -2.005, 1.418], [-6.015, -10.024, 1.418], [-6.015, -6.015, 1.418], [-2.005, -6.015, 1.418], [-10.024, -12.029, 2.835], [-10.024, -8.019, 2.835], [-6.015, -12.029, 2.835], [-6.015, -8.019, 2.835], [-6.015, -4.01, 2.835], [-2.005, -4.01, 2.835], [-4.01, -4.01, 4.253], [-8.019, -12.029, 4.253], [-8.019, -4.01, 4.253], [-4.01, -12.029, 4.253], [-4.01, -8.019, 4.253], [-8.019, -8.019, 4.253], [-3.962, -2.068, 5.633], [-8.069, -9.959, 5.634], [-8.014, -2.004, 5.755], [-4.017, -10.024, 5.757], [-4.052, -6.015, 5.645], [-7.98, -6.013, 5.645], [-2.006, -6.008, 6.961], [-5.924, -2.154, 7.091], [-6.107, -9.877, 7.093], [-2.034, -2.177, 7.188], [-9.997, -9.838, 7.189], [-6.016, -6.014, 7.144], [-5.292, -0.019, 8.234], [-6.73, -12.005, 8.247], [-2.005, -4.233, 8.593], [-10.029, -7.777, 8.598], [-6.042, -7.943, 8.671], [-5.993, -4.086, 8.672], [-4.003, -4.656, 10.17], [-8.024, -7.361, 10.173], [-4.037, -7.435, 10.159], [-8.006, -4.58, 10.157], [-5.958, -0.531, 10.509], [-3.609, -10.081, 10.54], [-6.08, -11.488, 10.533], [-8.436, -1.944, 10.546], [-8.448, -9.955, 10.6], [-3.589, -2.062, 10.619], [-10.033, -10.779, 12.362], [-2.005, -1.233, 12.336], [-4.649, -6.022, 12.341], [-7.39, -5.999, 12.341], [-8.666, -3.6, 12.462], [-3.392, -8.448, 12.463], [-3.356, -3.634, 12.493], [-8.66, -8.421, 12.497], [-6.014, -3.617, 12.494], [-2.002, -5.964, 12.477], [-6.024, -8.401, 12.515], [-7.31, -1.197, 12.548], [-4.702, -10.803, 12.564], [-4.712, -1.204, 12.575], [-7.367, -10.792, 12.586], [-6.017, -6.825, 14.495], [-7.346, -4.446, 14.523], [-3.339, -6.817, 14.514], [-4.693, -4.458, 14.533], [-8.698, -6.803, 14.534], [-10.03, -9.246, 14.563], [-1.999, -4.436, 14.552], [-4.688, -9.235, 14.575], [-0.68, -2.022, 14.586], [-7.349, -9.223, 14.586], [-3.322, -2.033, 14.597], [-11.367, -11.641, 14.602], [-6.011, -2.054, 14.596], [-8.697, -11.64, 14.61], [-6.021, -11.708, 14.619], [-8.696, -8.412, 16.664], [-3.347, -8.408, 16.66], [-10.035, -10.822, 16.677], [-6.023, -8.4, 16.674], [-4.691, -10.834, 16.693], [-7.356, -1.214, 16.685], [-7.357, -10.834, 16.701], [-2.009, -1.218, 16.687], [-8.69, -3.621, 16.678], [-4.682, -1.214, 16.691], [-3.353, -3.624, 16.675], [-2.015, -6.029, 16.656], [-6.024, -3.634, 16.682], [-4.686, -6.026, 16.641], [-7.352, -6.015, 16.643], [-8.697, -6.851, 18.819], [-3.356, -6.845, 18.809], [-10.028, -9.255, 18.822], [-6.025, -6.854, 18.815], [-4.684, -9.258, 18.805], [-11.37, -11.669, 18.809], [-7.356, -9.254, 18.792], [-6.023, -11.66, 18.82], [-8.695, -2.05, 18.829], [-8.693, -11.666, 18.813], [-3.354, -2.053, 18.826], [-2.015, -4.447, 18.788], [-6.026, -2.049, 18.812], [-4.69, -4.449, 18.81], [-7.362, -4.451, 18.803], [-8.684, -8.424, 20.946], [-3.35, -8.419, 20.944], [-10.024, -10.843, 20.927], [-6.019, -8.426, 20.954], [-4.686, -10.83, 20.941], [-7.36, -1.212, 20.939], [-7.364, -10.832, 20.97], [-2.017, -1.206, 20.936], [-8.702, -3.623, 20.957], [-4.693, -1.205, 20.958], [-3.355, -3.623, 20.954], [-2.018, -6.005, 20.946], [-6.032, -3.611, 20.96], [-4.703, -6.016, 20.948], [-7.362, -6.014, 20.947]]}}, {"contact_face": "(10-10)", "contact_strains_percent": [4.9, -0.2], "area_angstrom2": 48.2, "formula": "As20Ga22Ru45", "electron_barrier_eV": 0.54, "hole_barrier_eV": 0.68, "interface_energy_J_per_m2": 1.41, "rough_electron_barriers_at_the_semiconductors_upper_and_lower_faces_from_the_field_in_its_middle_eV": [0.7, 0.38], "depth_of_the_deepest_atom_whose_bonding_differs_from_the_bulks_angstrom": 4.3, "k_mesh": [6, 4, 1], "largest_force_eV_per_angstrom": 0.047, "relaxation_settled": true, "thickest_mixed_layer_angstrom": 0.9, "contact_atoms": 45, "contact_atoms_over_3.6_angstrom_from_the_semiconductors": 22, "structure_from_the_learned_potential": {"lattice_angstrom": [[4.01, 4.01, 0.0], [-8.019, 4.01, 0.0], [1.589, 0.674, 32.074]], "species": ["Ru", "Ru", "Ru", "Ru", "Ru", "Ru", "Ru", "Ru", "Ru", "Ru", "Ru", "Ru", "Ga", "Ga", "Ru", "Ru", "As", "As", "As", "Ga", "Ga", "Ga", "As", "As", "As", "Ga", "Ga", "Ga", "As", "As", "As", "Ga", "Ga", "Ga", "As", "As", "As", "Ga", "Ga", "Ga", "As", "As", "As", "Ga", "Ga", "Ga", "As", "As", "As", "Ga", "Ga", "Ga", "Ga", "As", "As", "Ru", "Ru", "Ru", "Ru", "Ga", "Ru", "Ru", "Ru", "Ru", "Ru", "Ru", "Ru", "Ru", "Ru", "Ru", "Ru", "Ru", "Ru", "Ru", "Ru", "Ru", "Ru", "Ru", "Ru", "Ru", "Ru", "Ru", "Ru", "Ru", "Ru", "Ru", "Ru"], "cartesian_positions_angstrom": [[-2.583, 6.492, -13.207], [-1.508, 1.528, -13.204], [0.452, 3.458, -13.182], [-4.545, 4.56, -13.18], [-0.042, 6.01, -12.646], [-2.041, 4.014, -12.548], [-7.093, 4.975, -12.425], [3.002, 3.046, -12.425], [-3.52, 5.526, -10.944], [-0.566, 2.496, -10.935], [1.432, 4.553, -10.933], [-5.517, 3.465, -10.931], [-3.085, 2.954, -10.369], [-1.009, 5.08, -10.342], [1.965, 2.007, -10.213], [-4.041, 8.025, -10.029], [1.819, 3.841, -8.672], [-5.862, 4.191, -8.669], [-1.987, 3.956, -8.4], [-8.026, 4.005, -7.304], [-4.004, 4.058, -7.001], [0.003, 3.959, -6.971], [-4.014, 6.102, -5.704], [0.005, 1.905, -5.697], [-4.01, 2.009, -5.658], [-2.005, 2.005, -4.253], [-2.005, 6.015, -4.253], [-6.015, 6.015, -4.253], [-2.005, 4.01, -2.835], [-6.015, 4.01, -2.835], [2.005, 4.01, -2.835], [0.0, 0.0, -1.418], [0.0, 4.01, -1.418], [-4.01, 4.01, -1.418], [0.0, 2.005, 0.0], [0.0, 6.015, 0.0], [-4.01, 6.015, 0.0], [-2.005, 6.015, 1.418], [2.005, 2.005, 1.418], [-2.005, 2.005, 1.418], [-6.015, 4.01, 2.835], [2.005, 4.01, 2.835], [-2.005, 4.01, 2.835], [0.0, 4.01, 4.253], [-4.01, 4.01, 4.253], [0.0, 0.0, 4.253], [0.003, 5.971, 5.68], [-3.835, 6.068, 5.76], [-0.1, 2.013, 5.574], [-2.044, 1.437, 7.016], [-1.769, 6.036, 7.363], [0.958, 3.048, 7.483], [-4.42, 6.499, 8.129], [-1.775, 3.455, 8.294], [-6.502, 4.602, 8.344], [2.116, 4.191, 9.382], [-0.004, 2.229, 9.676], [-4.979, 3.207, 9.664], [-2.856, 5.154, 9.645], [-0.286, 4.782, 10.344], [-3.486, 7.673, 10.389], [-5.443, 5.724, 10.37], [-2.512, 2.63, 10.441], [-1.026, 1.113, 11.9], [1.092, 3.208, 11.898], [-1.969, 6.191, 11.923], [-3.961, 4.193, 11.924], [-6.486, 4.686, 12.648], [-1.481, 3.636, 12.647], [-4.468, 6.679, 12.708], [0.541, 5.704, 12.723], [2.038, 4.172, 14.248], [-4.988, 3.185, 14.254], [0.062, 2.182, 14.218], [-2.948, 5.189, 14.245], [-3.48, 7.697, 14.988], [-2.45, 2.686, 14.955], [-5.45, 5.686, 14.991], [-0.465, 4.677, 14.957], [-0.953, 1.189, 16.555], [-3.958, 4.178, 16.559], [1.043, 3.16, 16.519], [-1.971, 6.195, 16.524], [-6.468, 4.683, 17.294], [-1.436, 3.718, 17.284], [-4.469, 6.69, 17.313], [0.525, 5.647, 17.272]]}, "structure_relaxed_in_r2scan": {"lattice_angstrom": [[4.01, 4.01, 0.0], [-8.019, 4.01, 0.0], [1.573, 0.67, 32.055]], "species": ["Ru", "Ru", "Ru", "Ru", "Ru", "Ru", "Ru", "Ru", "Ru", "Ru", "Ru", "Ru", "Ga", "Ga", "Ru", "Ru", "As", "As", "As", "Ga", "Ga", "Ga", "As", "As", "As", "Ga", "Ga", "Ga", "As", "As", "As", "Ga", "Ga", "Ga", "As", "As", "As", "Ga", "Ga", "Ga", "As", "As", "As", "Ga", "Ga", "Ga", "As", "As", "As", "Ga", "Ga", "Ga", "Ga", "As", "As", "Ru", "Ru", "Ru", "Ru", "Ga", "Ru", "Ru", "Ru", "Ru", "Ru", "Ru", "Ru", "Ru", "Ru", "Ru", "Ru", "Ru", "Ru", "Ru", "Ru", "Ru", "Ru", "Ru", "Ru", "Ru", "Ru", "Ru", "Ru", "Ru", "Ru", "Ru", "Ru"], "cartesian_positions_angstrom": [[-2.575, 6.517, -13.21], [-1.503, 1.513, -13.21], [0.46, 3.464, -13.194], [-4.549, 4.555, -13.196], [-0.037, 6.015, -12.626], [-2.04, 4.017, -12.572], [-7.06, 5.012, -12.445], [2.978, 3.015, -12.451], [-3.568, 5.571, -10.972], [-0.513, 2.46, -10.965], [1.456, 4.531, -10.929], [-5.536, 3.491, -10.924], [-3.069, 2.971, -10.415], [-1.015, 5.061, -10.393], [1.974, 2.006, -10.157], [-4.042, 8.023, -10.098], [1.83, 3.87, -8.625], [-5.871, 4.159, -8.62], [-1.992, 3.966, -8.404], [-8.029, 4.009, -7.28], [-3.988, 4.058, -7.003], [-0.017, 3.966, -6.975], [-4.019, 6.092, -5.69], [0.009, 1.923, -5.684], [-4.011, 2.012, -5.654], [-2.005, 2.005, -4.253], [-2.005, 6.015, -4.253], [-6.015, 6.015, -4.253], [-2.005, 4.01, -2.835], [-6.015, 4.01, -2.835], [2.005, 4.01, -2.835], [0.0, 0.0, -1.418], [0.0, 4.01, -1.418], [-4.01, 4.01, -1.418], [0.0, 2.005, 0.0], [0.0, 6.015, 0.0], [-4.01, 6.015, 0.0], [-2.005, 6.015, 1.418], [2.005, 2.005, 1.418], [-2.005, 2.005, 1.418], [-6.015, 4.01, 2.835], [2.005, 4.01, 2.835], [-2.005, 4.01, 2.835], [0.0, 4.01, 4.253], [-4.01, 4.01, 4.253], [0.0, 0.0, 4.253], [0.027, 5.976, 5.669], [-3.778, 6.068, 5.762], [-0.065, 2.015, 5.586], [-2.014, 1.403, 7.009], [-1.724, 6.021, 7.384], [0.93, 3.079, 7.524], [-4.465, 6.502, 8.106], [-1.823, 3.441, 8.258], [-6.494, 4.596, 8.307], [2.098, 4.192, 9.418], [-0.019, 2.225, 9.664], [-4.996, 3.181, 9.661], [-2.885, 5.178, 9.62], [-0.324, 4.758, 10.368], [-3.489, 7.677, 10.357], [-5.471, 5.695, 10.356], [-2.525, 2.638, 10.418], [-1.03, 1.134, 11.889], [1.098, 3.179, 11.894], [-2.009, 6.212, 11.905], [-3.955, 4.206, 11.898], [-6.488, 4.688, 12.619], [-1.497, 3.644, 12.642], [-4.48, 6.684, 12.665], [0.538, 5.703, 12.694], [2.036, 4.174, 14.214], [-4.999, 3.186, 14.222], [0.044, 2.179, 14.196], [-2.966, 5.19, 14.219], [-3.48, 7.689, 14.956], [-2.468, 2.684, 14.926], [-5.476, 5.688, 14.956], [-0.472, 4.677, 14.935], [-0.959, 1.184, 16.525], [-3.971, 4.185, 16.526], [1.031, 3.156, 16.505], [-1.977, 6.2, 16.509], [-6.478, 4.687, 17.263], [-1.458, 3.696, 17.262], [-4.481, 6.689, 17.266], [0.529, 5.668, 17.254]]}}, {"contact_face": "(0001)", "contact_strains_percent": [4.9, 0.9], "area_angstrom2": 80.4, "formula": "As36Ga38Ru85", "electron_barrier_eV": 0.86, "hole_barrier_eV": 0.36, "interface_energy_J_per_m2": 1.48, "rough_electron_barriers_at_the_semiconductors_upper_and_lower_faces_from_the_field_in_its_middle_eV": [0.54, 1.19], "depth_of_the_deepest_atom_whose_bonding_differs_from_the_bulks_angstrom": 4.4, "k_mesh": [6, 2, 1], "largest_force_eV_per_angstrom": 0.271, "relaxation_settled": true, "thickest_mixed_layer_angstrom": 0.4, "contact_atoms": 85, "contact_atoms_over_3.6_angstrom_from_the_semiconductors": 60, "structure_from_the_learned_potential": {"lattice_angstrom": [[4.01, 4.01, 0.0], [-12.029, 8.019, 0.0], [2.473, -1.578, 35.37]], "species": ["Ru", "Ru", "Ru", "Ru", "Ru", "Ru", "Ru", "Ru", "Ru", "Ru", "Ru", "Ru", "Ru", "Ru", "Ru", "Ru", "Ru", "Ru", "Ru", "Ru", "Ru", "Ru", "Ru", "Ru", "As", "As", "As", "As", "As", "Ga", "Ga", "Ga", "Ga", "Ga", "Ga", "Ga", "Ga", "Ga", "Ga", "As", "As", "As", "As", "As", "Ga", "Ga", "Ga", "Ga", "Ga", "As", "As", "As", "As", "As", "Ga", "Ga", "Ga", "Ga", "Ga", "As", "As", "As", "As", "As", "Ga", "Ga", "Ga", "Ga", "Ga", "As", "As", "As", "As", "As", "Ga", "Ga", "Ga", "Ga", "Ga", "As", "As", "As", "As", "As", "Ga", "Ga", "Ga", "Ga", "Ga", "Ru", "Ga", "Ga", "As", "As", "As", "Ga", "As", "As", "As", "Ru", "Ru", "Ru", "Ru", "Ru", "Ru", "Ru", "Ru", "Ru", "Ru", "Ru", "Ru", "Ru", "Ru", "Ru", "Ru", "Ru", "Ru", "Ru", "Ru", "Ru", "Ru", "Ru", "Ru", "Ru", "Ru", "Ru", "Ru", "Ru", "Ru", "Ru", "Ru", "Ru", "Ru", "Ru", "Ru", "Ru", "Ru", "Ru", "Ru", "Ru", "Ru", "Ru", "Ru", "Ru", "Ru", "Ru", "Ru", "Ru", "Ru", "Ru", "Ru", "Ru", "Ru", "Ru", "Ru", "Ru", "Ru", "Ru", "Ru"], "cartesian_positions_angstrom": [[-4.134, 9.317, -13.625], [-6.168, 7.271, -13.605], [-2.816, 3.971, -13.607], [-3.43, 6.646, -13.611], [-0.811, 5.984, -13.595], [-5.479, 4.6, -13.605], [1.898, 5.287, -13.55], [-6.813, 9.961, -13.539], [-0.097, 3.27, -13.542], [-8.798, 7.991, -13.526], [2.532, 2.627, -13.504], [0.515, 0.614, -13.486], [-1.309, 4.467, -11.569], [-4.562, 7.74, -11.59], [-3.297, 2.471, -11.566], [-6.605, 5.661, -11.537], [-3.886, 5.112, -11.522], [-9.205, 6.383, -11.481], [-9.944, 9.051, -11.366], [-7.18, 8.351, -11.383], [-0.636, 1.799, -11.34], [-7.922, 11.054, -11.34], [-1.938, 7.08, -11.374], [1.383, 3.808, -11.326], [-5.885, 6.986, -9.634], [-6.599, 9.905, -9.548], [-2.376, 5.491, -9.536], [-2.355, 1.565, -9.506], [2.47, 2.57, -9.494], [-0.375, 3.578, -9.415], [-3.392, 8.377, -9.441], [-4.323, 3.602, -9.423], [-8.621, 7.809, -9.376], [0.426, 0.616, -9.347], [-0.079, 3.963, -7.015], [-4.724, 4.001, -7.002], [-3.303, 8.066, -6.97], [-11.299, 8.056, -6.947], [-8.724, 8.001, -6.908], [0.01, 1.985, -5.636], [-8.018, 6.013, -5.671], [-8.022, 10.046, -5.722], [-0.01, 6.012, -5.713], [-4.002, 6.013, -5.744], [-6.015, 10.024, -4.253], [-2.005, 6.015, -4.253], [-6.015, 6.015, -4.253], [2.005, 2.005, -4.253], [-2.005, 2.005, -4.253], [-10.024, 8.019, -2.835], [-6.015, 4.01, -2.835], [-6.015, 8.019, -2.835], [2.005, 4.01, -2.835], [-2.005, 4.01, -2.835], [-4.01, 8.019, -1.418], [0.0, 4.01, -1.418], [-4.01, 4.01, -1.418], [-8.019, 8.019, -1.418], [0.0, 0.0, -1.418], [-8.019, 6.015, 0.0], [0.0, 6.015, 0.0], [-4.01, 6.015, 0.0], [-8.019, 10.024, 0.0], [0.0, 2.005, 0.0], [-2.005, 6.015, 1.418], [2.005, 2.005, 1.418], [-2.005, 2.005, 1.418], [-6.015, 6.015, 1.418], [-6.015, 10.024, 1.418], [-2.005, 8.019, 2.835], [2.005, 4.01, 2.835], [-2.005, 4.01, 2.835], [-6.015, 8.019, 2.835], [-10.024, 8.019, 2.835], [0.0, 4.01, 4.253], [-8.019, 8.019, 4.253], [0.0, 0.0, 4.253], [-4.01, 4.01, 4.253], [-4.01, 8.019, 4.253], [0.037, 6.01, 5.644], [-8.019, 10.065, 5.711], [-0.045, 2.018, 5.722], [-3.998, 5.997, 5.687], [-7.968, 5.971, 5.742], [-1.952, 6.478, 6.957], [-5.929, 5.379, 7.037], [1.956, 2.6, 7.041], [-5.983, 9.822, 7.129], [-2.055, 1.905, 7.222], [-1.777, 7.834, 9.007], [1.697, 4.165, 9.096], [-6.984, 8.969, 9.226], [-3.311, 3.302, 9.25], [-1.273, 5.31, 9.301], [-8.968, 7.167, 9.325], [-5.964, 6.262, 9.413], [-7.705, 11.604, 9.353], [-4.134, 8.038, 9.457], [-0.268, 2.37, 9.431], [0.515, 5.527, 11.062], [-5.37, 9.516, 11.158], [-1.548, 3.55, 11.139], [-7.419, 7.494, 11.244], [-0.826, 0.777, 11.191], [-10.125, 8.21, 11.22], [-8.158, 10.144, 11.282], [1.246, 2.835, 11.286], [-4.211, 4.239, 11.329], [-2.193, 6.247, 11.337], [-6.76, 4.814, 11.412], [-4.764, 6.865, 11.508], [-0.982, 5.058, 13.312], [-6.975, 9.073, 13.348], [-3.024, 3.02, 13.317], [-9.03, 7.062, 13.353], [-7.679, 11.729, 13.343], [1.657, 4.41, 13.336], [-0.356, 2.38, 13.327], [-9.699, 9.714, 13.366], [-3.652, 5.689, 13.444], [-6.393, 6.391, 13.46], [-4.334, 8.454, 13.468], [-1.651, 7.72, 13.446], [-5.477, 9.547, 15.514], [-6.803, 4.844, 15.538], [-7.495, 7.539, 15.503], [-4.805, 6.854, 15.517], [-2.109, 6.165, 15.502], [0.546, 5.506, 15.456], [-0.79, 0.832, 15.441], [-4.12, 4.154, 15.508], [-1.461, 3.504, 15.434], [1.207, 2.838, 15.451], [-8.136, 10.189, 15.473], [-10.153, 8.178, 15.477], [-4.355, 8.405, 17.619], [-1.672, 7.724, 17.607], [-6.355, 6.412, 17.615], [-3.675, 5.726, 17.593], [-0.994, 5.042, 17.568], [1.681, 4.378, 17.56], [-7.68, 11.734, 17.58], [-2.988, 3.041, 17.563], [-0.328, 2.376, 17.565], [-9.682, 9.73, 17.577], [-7.018, 9.069, 17.616], [-9.022, 7.066, 17.619], [-5.474, 9.524, 19.747], [-6.816, 4.867, 19.709], [-7.484, 7.523, 19.745], [-4.807, 6.855, 19.714], [-2.128, 6.167, 19.68], [0.559, 5.509, 19.655], [-0.783, 0.819, 19.678], [-4.118, 4.166, 19.668], [-1.457, 3.507, 19.664], [1.234, 2.83, 19.68], [-8.136, 10.192, 19.718], [-10.143, 8.185, 19.712]]}, "structure_relaxed_in_r2scan": {"lattice_angstrom": [[4.01, 4.01, 0.0], [-12.029, 8.019, 0.0], [2.482, -1.56, 35.32]], "species": ["Ru", "Ru", "Ru", "Ru", "Ru", "Ru", "Ru", "Ru", "Ru", "Ru", "Ru", "Ru", "Ru", "Ru", "Ru", "Ru", "Ru", "Ru", "Ru", "Ru", "Ru", "Ru", "Ru", "Ru", "As", "As", "As", "As", "As", "Ga", "Ga", "Ga", "Ga", "Ga", "Ga", "Ga", "Ga", "Ga", "Ga", "As", "As", "As", "As", "As", "Ga", "Ga", "Ga", "Ga", "Ga", "As", "As", "As", "As", "As", "Ga", "Ga", "Ga", "Ga", "Ga", "As", "As", "As", "As", "As", "Ga", "Ga", "Ga", "Ga", "Ga", "As", "As", "As", "As", "As", "Ga", "Ga", "Ga", "Ga", "Ga", "As", "As", "As", "As", "As", "Ga", "Ga", "Ga", "Ga", "Ga", "Ru", "Ga", "Ga", "As", "As", "As", "Ga", "As", "As", "As", "Ru", "Ru", "Ru", "Ru", "Ru", "Ru", "Ru", "Ru", "Ru", "Ru", "Ru", "Ru", "Ru", "Ru", "Ru", "Ru", "Ru", "Ru", "Ru", "Ru", "Ru", "Ru", "Ru", "Ru", "Ru", "Ru", "Ru", "Ru", "Ru", "Ru", "Ru", "Ru", "Ru", "Ru", "Ru", "Ru", "Ru", "Ru", "Ru", "Ru", "Ru", "Ru", "Ru", "Ru", "Ru", "Ru", "Ru", "Ru", "Ru", "Ru", "Ru", "Ru", "Ru", "Ru", "Ru", "Ru", "Ru", "Ru", "Ru", "Ru"], "cartesian_positions_angstrom": [[-4.127, 9.325, -13.589], [-6.157, 7.268, -13.584], [-2.808, 3.967, -13.578], [-3.432, 6.656, -13.579], [-0.8, 5.982, -13.566], [-5.481, 4.607, -13.575], [1.883, 5.291, -13.521], [-6.806, 9.972, -13.525], [-0.108, 3.283, -13.52], [-8.805, 7.987, -13.508], [2.53, 2.62, -13.489], [0.523, 0.619, -13.471], [-1.31, 4.464, -11.529], [-4.586, 7.761, -11.559], [-3.293, 2.467, -11.522], [-6.616, 5.69, -11.507], [-3.873, 5.105, -11.507], [-9.23, 6.404, -11.474], [-9.963, 9.059, -11.408], [-7.205, 8.36, -11.395], [-0.626, 1.786, -11.37], [-7.93, 11.073, -11.34], [-1.938, 7.072, -11.433], [1.385, 3.786, -11.32], [-5.89, 6.995, -9.596], [-6.614, 9.919, -9.536], [-2.373, 5.538, -9.534], [-2.319, 1.529, -9.487], [2.448, 2.515, -9.476], [-0.331, 3.552, -9.388], [-3.408, 8.404, -9.417], [-4.34, 3.656, -9.411], [-8.578, 7.782, -9.346], [0.395, 0.596, -9.306], [-0.09, 3.957, -6.989], [-4.733, 4.004, -6.983], [-3.272, 8.066, -6.957], [-11.272, 8.059, -6.915], [-8.744, 8.006, -6.889], [0.002, 1.981, -5.617], [-8.02, 6.012, -5.657], [-8.025, 10.048, -5.705], [-0.005, 6.019, -5.7], [-3.997, 6.018, -5.73], [-6.015, 10.024, -4.253], [-2.005, 6.015, -4.253], [-6.015, 6.015, -4.253], [2.005, 2.005, -4.253], [-2.005, 2.005, -4.253], [-10.024, 8.019, -2.835], [-6.015, 4.01, -2.835], [-6.015, 8.019, -2.835], [2.005, 4.01, -2.835], [-2.005, 4.01, -2.835], [-4.01, 8.019, -1.418], [0.0, 4.01, -1.418], [-4.01, 4.01, -1.418], [-8.019, 8.019, -1.418], [0.0, 0.0, -1.418], [-8.019, 6.015, 0.0], [0.0, 6.015, 0.0], [-4.01, 6.015, 0.0], [-8.019, 10.024, 0.0], [0.0, 2.005, 0.0], [-2.005, 6.015, 1.418], [2.005, 2.005, 1.418], [-2.005, 2.005, 1.418], [-6.015, 6.015, 1.418], [-6.015, 10.024, 1.418], [-2.005, 8.019, 2.835], [2.005, 4.01, 2.835], [-2.005, 4.01, 2.835], [-6.015, 8.019, 2.835], [-10.024, 8.019, 2.835], [0.0, 4.01, 4.253], [-8.019, 8.019, 4.253], [0.0, 0.0, 4.253], [-4.01, 4.01, 4.253], [-4.01, 8.019, 4.253], [0.017, 6.01, 5.649], [-8.096, 10.045, 5.667], [-0.049, 2.013, 5.716], [-4.014, 5.999, 5.684], [-8.008, 5.974, 5.753], [-1.98, 6.541, 6.943], [-5.955, 5.41, 7.06], [1.938, 2.356, 7.187], [-6.097, 9.78, 7.047], [-2.064, 1.871, 7.201], [-1.753, 7.849, 9.022], [1.758, 4.158, 9.077], [-6.884, 8.977, 9.212], [-3.283, 3.323, 9.243], [-1.214, 5.324, 9.279], [-8.937, 7.242, 9.342], [-5.978, 6.288, 9.413], [-7.682, 11.608, 9.356], [-4.126, 8.038, 9.414], [-0.242, 2.399, 9.44], [0.534, 5.549, 11.124], [-5.366, 9.543, 11.188], [-1.503, 3.571, 11.207], [-7.398, 7.539, 11.272], [-0.795, 0.801, 11.224], [-10.112, 8.244, 11.251], [-8.129, 10.163, 11.312], [1.252, 2.868, 11.328], [-4.183, 4.256, 11.337], [-2.154, 6.241, 11.356], [-6.74, 4.829, 11.392], [-4.749, 6.9, 11.497], [-0.976, 5.081, 13.338], [-6.949, 9.086, 13.347], [-2.998, 3.061, 13.338], [-9.008, 7.083, 13.363], [-7.662, 11.746, 13.356], [1.691, 4.426, 13.342], [-0.332, 2.404, 13.344], [-9.668, 9.745, 13.366], [-3.644, 5.722, 13.435], [-6.37, 6.4, 13.443], [-4.308, 8.476, 13.451], [-1.632, 7.743, 13.445], [-5.446, 9.555, 15.5], [-6.783, 4.853, 15.511], [-7.473, 7.553, 15.478], [-4.779, 6.871, 15.49], [-2.091, 6.177, 15.482], [0.571, 5.517, 15.463], [-0.769, 0.845, 15.435], [-4.096, 4.174, 15.488], [-1.436, 3.515, 15.426], [1.233, 2.85, 15.451], [-8.109, 10.204, 15.474], [-10.128, 8.196, 15.462], [-4.323, 8.405, 17.602], [-1.65, 7.733, 17.606], [-6.319, 6.413, 17.603], [-3.644, 5.736, 17.575], [-0.977, 5.05, 17.566], [1.708, 4.386, 17.554], [-7.657, 11.743, 17.577], [-2.958, 3.059, 17.563], [-0.299, 2.39, 17.568], [-9.656, 9.741, 17.562], [-6.989, 9.081, 17.595], [-8.999, 7.065, 17.62], [-5.458, 9.538, 19.728], [-6.795, 4.875, 19.701], [-7.46, 7.537, 19.709], [-4.786, 6.866, 19.712], [-2.104, 6.181, 19.69], [0.58, 5.525, 19.66], [-0.758, 0.829, 19.678], [-4.098, 4.18, 19.676], [-1.437, 3.518, 19.674], [1.249, 2.846, 19.682], [-8.12, 10.205, 19.721], [-10.129, 8.195, 19.693]]}}], "notes_on_the_results": {"notes": ["the chemical potentials given are in the middle of the range that the two crystals allow; the search could add or remove atoms at those, as if from a reservoir, and the interface energy includes what that gained; had the two crystals been their only source, with pure elements left over, the same cells would give about 1.6 J/m², or less if those elements reacted in turn", "at hole barriers under 0.05 eV the Fermi level is inside r²SCAN's own valence band, whose holes may hold the barrier up", "the calculated gap is 0.2 to 0.4 eV narrower than the measured one"]}, "run_times": ["structure search with the learned potential PET-MAD, 5 runs (87 to 229 atoms): 434 to 1,037 s each on 16 vCPUs (AMD EPYC).", "r²SCAN relaxation in our DFT code (198 atoms): 243 s on 60 vCPUs (AMD EPYC).", "r²SCAN single point in our DFT code (198 atoms): 461 s on 60 vCPUs (AMD EPYC).", "r²SCAN relaxation in our DFT code, 2 runs (87 to 159 atoms): 338 to 1,062 s each on 16 vCPUs (Intel Xeon).", "r²SCAN single point in our DFT code (87 atoms): 122 s on 16 vCPUs (AMD EPYC).", "r²SCAN single point in our DFT code (159 atoms): 176 s on 60 vCPUs (AMD EPYC)."]}